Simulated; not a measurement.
{"formula": "Sr2Bi2O5", "space_group": "P2_1/m", "property": "point defect", "of": {"defect": "Cr on Bi's site", "site": ["Bi", "2e", 0.6333, 0.25, 0.5256]}, "method": {"name": "r²SCAN supercell at one k-point, searched from several starting structures in PBEsol, corrected for its size, and set against HSE06's band edges", "program": "VASP 6.6.1, with our DFT code for the band edges and the permittivity, and pydefect 0.10.1 for the correction", "known_error": "Twenty-nine levels of Ti to Cu, nearly all in tetrahedral semiconductors, were 0.2 eV from measured ones on average, but both in gaps of over 3.5 eV were 0.8 too high; formation energies were 0.5 eV off for Schottky and Frenkel pairs, nearly all in halides, and a like calculation of neutral oxygen vacancies was 0.8 eV off."}, "notes": ["The band edges are HSE06's, by our DFT code, 3.2 eV apart. Aligned by the mean electrostatic potential, HSE06's valence-band top lies 0.42 eV below r²SCAN's, and its conduction-band bottom 0.13 eV above r²SCAN's, whose gap is 2.66 eV with the supercell's settings. These values leave out spin–orbit coupling, which narrows the ground state's gap by 0.06 eV. Unless it is said below, a deep level stays put while those edges move, so its depth changes by that edge's shift.", "Only the nearest neighbours are listed, so longer bonds may be left out."], "caution": "Some of these results are doubtful; see the notes after them.", "values": {"stable_charges": null, "transition_levels": null, "formation_energy_with_fermi_level_at_valence_band_top_eV": null, "formation_energy_with_fermi_level_in_mid_gap_eV": null}, "structure": {"cell": {"a": 7.433, "b": 6.186, "c": 7.666, "beta": 104.49}, "sites": [["Sr", "2e", 0.1058, 0.25, 0.1495], ["Sr", "2e", 0.1325, 0.25, 0.6579], ["Bi", "2e", 0.617, 0.25, 0.0364], ["Bi", "2e", 0.6333, 0.25, 0.5256], ["O", "2e", 0.5162, 0.25, 0.7518], ["O", "4f", 0.1719, 0.5106, 0.4091], ["O", "4f", 0.1865, 0.5106, 0.9276]], "relaxed_in": "r²SCAN", "starting_structure": "a calculated one from the Materials Project"}, "ground_state": {"method": "r²SCAN", "program": "our DFT code", "energy_above_hull_meV_per_atom": 0, "magnetic_order": "none"}, "notes_on_the_results": {"notes": ["Charges from +3 to −1 were calculated, in a supercell of 54 atoms whose images lie 9.7 Å apart. There, at one mean-value k-point, away from Γ, VASP relaxed 30 defect structures with PBEsol, and then, with r²SCAN, the best at each charge that the defect held. A relaxation stops, often at its first step in the second functional, once it is predicted to gain under 4 meV more in the first or 8 meV in the second, and that gain is counted. One that runs out of steps may have up to 50 meV left. The size correction (after Kumagai and Oba) uses a static permittivity of 8.6 to 10.5 by axis. Of two sites it is on the one that is lowest at a charge of +3, by 0.14 eV in PBEsol. Its other charges were started only there, and on another site its levels may differ.", "The defect's levels aren't settled, since at a charge of +1 a run didn't finish or didn't settle.", "The study goes on without counting those runs of the defect, so none of the numbers below is settled. As the Fermi level rises through the gap, the defect's charge goes from +1 to 0. (+1/0) lies 1.45 eV above the valence-band top and 1.76 eV below the conduction-band bottom.", "At a charge of +1, with two unpaired electrons and 88% of the atoms' spin on one Cr, it has 3 O at 1.66 to 1.75 Å, where Bi had 3 O at 2.04 to 2.13 Å, and lies 0.7 Å off the site. At a charge of 0, with three unpaired electrons and 93% of the atoms' spin on one Cr, it has 3 O at 1.75 to 1.81 Å, where Bi had 3 O at 2.04 to 2.13 Å, and lies 0.7 Å off the site.", "Formation energy, not settled: 1.30 eV with the Fermi level in mid-gap (−0.15 eV at the valence-band top and 1.30 eV at the conduction-band bottom), under the conditions of growth that favour the defect most, with chemical potentials, counted from the elements at 0 K, of −2.83 eV for Cr and 0.00 eV for Bi, in equilibrium with elemental Bi, solid SrCr₂O₄ from the Materials Project and solid Sr₉Cr₅O₁₈ from the Materials Project. Where the energy is below zero, the defect would form until it had moved the Fermi level.", "At a charge of +1 the defect can capture an electron from the conduction-band bottom, which frees 1.76 eV. Its luminescence isn't settled, since its levels aren't, so these numbers are only for information. The atoms then move, by 2.7 amu^½ Å in mass-weighted distance, and give 0.92 eV to phonons, so the emission peaks at 0.84 eV. Of that relaxation, 0.27 eV is the correction for the cell's size, mostly for the ions' polarisation beyond it. The motion and its forces are only those within the cell. By the forces that set off that motion, the phonons' mean energy is 78 meV, and so the Huang–Rhys factor is 12. That makes the band 0.63 eV wide at half its height in the cold, and 0.66 eV at 300 K. The two states' parabolas cross 0.19 eV up, which is the classical barrier to capture without light. Any error in HSE06's gap passes into these energies.", "At a charge of +1 and −1 at least one starting structure didn't settle, or rearranged the whole cell, and is left out. Where Cr has a partly filled d or f shell, its levels are less sure, since r²SCAN misplaces such a shell. At a charge of +3 a state with two unpaired electrons lay lowest in PBEsol, but had some of its charge in a band. So the one that was kept, with no unpaired electrons, may be an excited state, and that charge more stable than it seems.", "The remaining notes are on the crystal's structure and ground state.", "Without spin–orbit coupling, a wide gap in r²SCAN of an oxide of Bi is typically within about 10% of the measured edge of absorption."]}, "run_times": {"this_property": ["Our DFT code, r²SCAN single point (18 atoms, 24 k-points): 19 s on 4 vCPUs (Intel Xeon Platinum 8259CL).", "Our DFT code, HSE06 single point with band energies (18 atoms, 24 k-points, bands at 3 k-points): 1.8 min on 16 vCPUs (AMD EPYC).", "Our DFT code, r²SCAN single point with band energies (18 atoms, 75 k-points, bands at 4 k-points): 19 s on 4 vCPUs (AMD EPYC).", "Our DFT code, r²SCAN DFPT Γ-point phonons, permittivity and Born charges with their ground state (18 atoms, 48 k-points, further k-points of its own for the field's response): 92 s on 16 vCPUs (AMD EPYC).", "pydefect, finite-size charge corrections, 25 runs: 2 to 3 s each on 4 vCPUs, summing to 51 s.", "Its runs, timed or not, include those on the perfect crystal, and any on an element, but not those behind its hull of competing phases."]}}